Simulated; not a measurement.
{"formula": "Ca3Ge4", "space_group": "P6_3/m", "property": "refractive index and optical absorption", "method": {"name": "r²SCAN by independent particles, moved to HSE06's gap, without excitons, local fields, phonons or spin–orbit coupling", "program": "dft", "known_error": "In our tests on 54 crystals with direct gaps over 1.2 eV, it missed the refractive index measured below the gap by 3% on average, while Abbe numbers were about a quarter too high, and absorption near the edge was often only half the measured."}, "notes": ["Coordinates of k are in the reciprocal axes of the conventional cell."], "caution": "The crystal's structure or ground state is in some doubt; see the notes after the results.", "structure": {"cell": {"a": 8.711, "c": 15.166}, "sites": [["Ca", "2a", 0, 0, 0.25], ["Ca", "2b", 0, 0, 0], ["Ca", "2c", "1/3", "2/3", 0.25], ["Ca", "12i", 0.0914, 0.4252, 0.5997], ["Ge", "2d", "2/3", "1/3", 0.25], ["Ge", "4f", "1/3", "2/3", 0.0526], ["Ge", "6h", 0.3697, 0.0563, 0.25], ["Ge", "12i", 0.0897, 0.3462, 0.1049]], "relaxed_in": "r²SCAN", "starting_structure": "a calculated one from the Materials Project"}, "values": {"refractive_index_at_long_wavelengths": 4.43, "electronic_permittivity": 19.6, "refractive_index_at_589_nm": 4.1, "refractive_index_at_589_nm_by_polarisation": {"across c": 4.03, "along c": 4.23}, "birefringence_at_long_wavelengths": 0.205, "birefringence_at_589_nm": 0.2, "abbe_number": null, "onset_of_direct_absorption_at_1_per_μm_eV": 0.86, "onset_above_band_gap_eV": 0.16, "onset_of_direct_absorption_at_10_per_μm_eV": 1.08, "direct_absorption_at_589_nm_per_μm": 51, "efficiency_of_an_ideal_solar_cell_0.5_μm_thick_by_direct_absorption_percent": 20.9}, "ground_state": {"method": "r²SCAN", "program": "dft", "energy_above_hull_meV_per_atom": 13, "magnetic_order": "none"}, "notes_on_the_results": {"notes": ["Every transition is moved up by 0.23 eV, which makes the least direct gap 0.76 eV, as in HSE06. The band gap in HSE06 is 0.70 eV, and without phonons nothing is absorbed between the two.", "The transition across r²SCAN's least direct gap, at a point near k = (0.43, 0.07, 0), is weak: its Kane energy 2|p|²/m is 0.03 eV, as a mean over polarisations (0.04 across c and 0.00 along c). The first transition at that point whose mean Kane energy is 1 eV or more lies 1.06 eV higher.", "The polarisations' onsets lie close together: their spread, from where one reaches 1 per μm to where all do, is 0.01 eV.", "Up to 8 eV, the mean ε₂, smoothed by 0.1 eV, has peaks of 22 at 1.8 eV and 22 at 2.5 eV.", "Light of 589 nm lies above the direct gap, so the index there is the real part of a complex one, which we haven't tested and which can change fast with the wavelength. The mean index doesn't rise from 656 nm to 486, where it is 4.49 and 3.96, so it has no Abbe number.", "Sunlight (AM1.5G) offers 60.7 mA/cm² above the band gap of 0.70 eV, of which a film 500 nm thick on a mirror, with no reflection at its front, absorbs 53.8 by direct transitions. With only the radiative loss of a perfect absorber with that gap, a film's efficiency would be 20.9%.", "The onsets share the error of HSE06's gap. In our tests on 27 semiconductors to which it gave under 1 eV, HSE06 missed the measured gap by 0.2 eV on average.", "The remaining notes are on the crystal's structure and ground state.", "Learned potentials relaxed some other structures of this formula and put them higher, and DFT didn't calculate them, so one may still be lower.", "In r²SCAN, a gap as narrow as this crystal's is often half the real one, or less."]}, "run_times": {"this_property": ["HSE06 single point with band energies (42 atoms, 2×2×2 k-mesh, bands at 5 k-points): 40 s on 32 vCPUs (AMD EPYC).", "r²SCAN single point with independent-particle optics (42 atoms, 48 k-points, 531 bands, k·p interpolation between the k-points): 3.7 min on 16 vCPUs (Intel Xeon).", "r²SCAN single point with independent-particle optics (42 atoms, 48 k-points, 1 k-point for the optics, 151 empty bands): 50 s on 16 vCPUs (AMD EPYC).", "Together these used 94 vCPU-minutes."]}}